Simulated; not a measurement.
{"material": "amorphous GaNdO₃ on Si", "family": "amorphous insulators on silicon, germanium and other cubic channels", "design": {"channel": "Si", "host": "Nd", "guest": "Ga", "share": 0.5, "nitrogen": 0}, "what": "one periodic stack of amorphous GaNdO₃ and Si(001), with two interfaces", "formula": "Ga23Nd23O85Si88", "method": "A stack is periodic, with two abrupt interfaces on Si(001), and has no native oxide, interlayer, hydrogen or fixed charge. The insulator has just enough extra anions to take the electrons of the faces' cut bonds. The insulator was melted and quenched between the faces by the learned potential PET-MAD, with every mass set to 25 u, under restraints that keep the channel whole, its back bonds free of anions, the anions apart and the film unpolarised. Then r²SCAN relaxed it for up to about eight steps at one k-point, with the channel's inner planes held, and lined up the two sides by the potentials at their atoms. The insulator's edges are medians over 6 cells of the glass alone, which PET-MAD quenched and r²SCAN relaxed. They are from PBE0 with 1/ε∞ of exact exchange, in one snapshot of PET-MAD's zero-point and 300 K vibrations. The channel's edges are HSE06's at r²SCAN's lattice, with the valence edge raised as spin–orbit coupling raises r²SCAN's. The code is our DFT code, but for the channel's lattice and spin–orbit shift and the glass's ε∞, which are VASP's.", "check_against_measurements": {"summary": "This method failed its check, against internal photoemission from one group on 12 channels and photoemission from seven groups on silicon. Between channels, a change in the insulator's conduction edge over the channel's valence edge was 0.68 eV off (root mean square), where 0.5 was allowed and predicting no change gives 0.70. A change of insulator was 0.69 eV off for electrons, against 0.64, and 0.87 for holes, against 0.92. Without silica, both were about twice as far off as predicting no change. Against internal photoemission, the conduction edges of insulators other than silica lay 0.5 eV too low on silicon, on average, and 0.5 eV too high on germanium. Barriers for holes were 0.7 eV too high on average, and Al₂O₃'s and HfO₂'s on silicon 0.9 to 2.3 eV too high. Nine of the alloy channels weren't compared, SiGe among them. The channel's gap, which the barrier for electrons subtracts, is unchecked, as are the density, the permittivity and the bonds.", "properties": {}}, "known_limit": "Where our DFT code holds a lanthanide's 4f shell in the core, it uses pslibrary's PAW files with an added f projector. That projector was set by agreement with VASP, so a repeat in VASP isn't wholly independent.", "caveats": ["The potential feels no long-range field, and it sets where the ions near the interface end up, and so the interface's dipole. Melting eight pairs again in r²SCAN moved their mean barriers by up to 0.7 eV, and the standard errors leave that out.", "A stack has a gap if r²SCAN gives it over 0.3 eV at its one k-point. The others are averaged in, and the mean is unsound if they are the majority.", "The learned potential treated Nd as La. DFT has Nd with its 4f shell in the core, so the edges leave out any 4f levels.", "By our own rule, a cell is partly crystallised if its cations' strongest Bragg peak is over half a perfect crystal's. Glassy ones have 0.15 to 0.4 of it, and some lie between.", "The hybrid's gaps of these glasses can miss those of real films by about 2 eV either way. Silica's is 9.9 eV against a measured 8.9 (Afanas'ev and Stesmans, 2000)."], "this_stack": {"electron_barrier_ev": 1.264, "hole_barrier_ev": 2.781, "r2scan_gap_at_one_k_point_ev": 1.229}, "mean_of_all_stacks": {"electron_barrier_ev": 1.195, "hole_barrier_ev": 2.85, "percent_with_a_gap": 80.0}, "partly_crystallised": false, "strongest_bragg_peak_of_the_cations": 0.186, "mean_atom_of_the_channel_faces": {"bonds_to_insulator_anions": 2.0, "bonds_to_insulator_cations": 0.0, "bonds_along_the_face": 0.0, "share_with_under_four_bonds": 0.0}, "largest_force_left_ev_angstrom": 0.282, "quench_ps": 13.8, "structure_from_learned_potential": {"lattice_angstrom": [[10.88, 0.0, 0.0], [0.0, 10.88, 0.0], [0.0, 0.0, 31.864]], "sites_fractional": [["Si", 0.0122, 0.0139, 0.423], ["Si", 0.2161, 0.2237, 0.4244], ["Si", 0.9734, 0.4677, 0.433], ["Si", 0.2679, 0.7633, 0.4226], ["Si", 0.4606, 0.983, 0.4332], ["Si", 0.754, 0.2741, 0.4259], ["Si", 0.5258, 0.5196, 0.4244], ["Si", 0.7285, 0.7298, 0.4291], ["Si", 0.115, 0.3742, 0.385], ["Si", 0.3711, 0.1243, 0.3857], ["Si", 0.1235, 0.873, 0.382], ["Si", 0.3783, 0.6225, 0.3828], ["Si", 0.6265, 0.3802, 0.3803], ["Si", 0.8651, 0.1262, 0.3855], ["Si", 0.6173, 0.8787, 0.3899], ["Si", 0.8765, 0.6221, 0.3885], ["Si", 0.9948, 0.2472, 0.3415], ["Si", 0.2501, 0.0002, 0.3408], ["Si", 0.997, 0.7452, 0.3424], ["Si", 0.2467, 0.4972, 0.3425], ["Si", 0.4977, 0.2488, 0.3422], ["Si", 0.7435, 0.9976, 0.3436], ["Si", 0.5023, 0.7531, 0.3421], ["Si", 0.7552, 0.5049, 0.3408], ["Si", 0.125, 0.125, 0.2988], ["Si", 0.375, 0.375, 0.2988], ["Si", 0.125, 0.625, 0.2988], ["Si", 0.375, 0.875, 0.2988], ["Si", 0.625, 0.125, 0.2988], ["Si", 0.875, 0.375, 0.2988], ["Si", 0.625, 0.625, 0.2988], ["Si", 0.875, 0.875, 0.2988], ["Si", 0.0, 0.0, 0.2561], ["Si", 0.25, 0.25, 0.2561], ["Si", 0.0, 0.5, 0.2561], ["Si", 0.25, 0.75, 0.2561], ["Si", 0.5, 0.0, 0.2561], ["Si", 0.75, 0.25, 0.2561], ["Si", 0.5, 0.5, 0.2561], ["Si", 0.75, 0.75, 0.2561], ["Si", 0.125, 0.375, 0.2134], ["Si", 0.375, 0.125, 0.2134], ["Si", 0.125, 0.875, 0.2134], ["Si", 0.375, 0.625, 0.2134], ["Si", 0.625, 0.375, 0.2134], ["Si", 0.875, 0.125, 0.2134], ["Si", 0.625, 0.875, 0.2134], ["Si", 0.875, 0.625, 0.2134], ["Si", 0.0, 0.25, 0.1707], ["Si", 0.25, 0.0, 0.1707], ["Si", 0.0, 0.75, 0.1707], ["Si", 0.25, 0.5, 0.1707], ["Si", 0.5, 0.25, 0.1707], ["Si", 0.75, 0.0, 0.1707], ["Si", 0.5, 0.75, 0.1707], ["Si", 0.75, 0.5, 0.1707], ["Si", 0.125, 0.125, 0.128], ["Si", 0.375, 0.375, 0.128], ["Si", 0.125, 0.625, 0.128], ["Si", 0.375, 0.875, 0.128], ["Si", 0.625, 0.125, 0.128], ["Si", 0.875, 0.375, 0.128], ["Si", 0.625, 0.625, 0.128], ["Si", 0.875, 0.875, 0.128], ["Si", 0.9987, 0.0014, 0.0859], ["Si", 0.2559, 0.243, 0.0855], ["Si", 0.0021, 0.4982, 0.0837], ["Si", 0.2521, 0.7487, 0.0847], ["Si", 0.5025, 0.9979, 0.0838], ["Si", 0.7536, 0.2462, 0.0844], ["Si", 0.5003, 0.4994, 0.0865], ["Si", 0.7595, 0.7434, 0.0857], ["Si", 0.1314, 0.3679, 0.0438], ["Si", 0.3774, 0.1197, 0.0392], ["Si", 0.1262, 0.8787, 0.0444], ["Si", 0.3801, 0.6247, 0.0425], ["Si", 0.6248, 0.3727, 0.0448], ["Si", 0.8799, 0.1231, 0.0401], ["Si", 0.6377, 0.8702, 0.0448], ["Si", 0.8813, 0.6231, 0.0383], ["Si", 0.033, 0.2249, 0.9995], ["Si", 0.2313, 0.0085, 0.998], ["Si", 0.9937, 0.7788, 0.9984], ["Si", 0.2699, 0.4786, 0.0019], ["Si", 0.4823, 0.2731, 0.0006], ["Si", 0.7716, 0.975, 0.9997], ["Si", 0.5365, 0.7272, 0.0033], ["Si", 0.732, 0.5046, 0.0003], ["O", 0.2181, 0.695, 0.4647], ["O", 0.9395, 0.087, 0.902], ["Nd", 0.1929, 0.8329, 0.5207], ["Ga", 0.6646, 0.0159, 0.5796], ["O", 0.6433, 0.103, 0.7665], ["O", 0.0822, 0.7582, 0.6201], ["O", 0.2479, 0.0726, 0.533], ["O", 0.4235, 0.9741, 0.7315], ["Nd", 0.0827, 0.9014, 0.8007], ["O", 0.0474, 0.3796, 0.8838], ["O", 0.2078, 0.0569, 0.7734], ["O", 0.331, 0.048, 0.6527], ["Ga", 0.6514, 0.3744, 0.8452], ["O", 0.88, 0.8738, 0.9839], ["Nd", 0.1424, 0.964, 0.6253], ["O", 0.9739, 0.9551, 0.4674], ["O", 0.8609, 0.3699, 0.4432], ["O", 0.2144, 0.5318, 0.9591], ["Nd", 0.4085, 0.7329, 0.8282], ["O", 0.3689, 0.7393, 0.6841], ["O", 0.8202, 0.7472, 0.8327], ["O", 0.2653, 0.9373, 0.9549], ["O", 0.4817, 0.0426, 0.4791], ["O", 0.2746, 0.2744, 0.8125], ["O", 0.8054, 0.2951, 0.8419], ["Nd", 0.5259, 0.9402, 0.9057], ["O", 0.521, 0.3571, 0.8054], ["Ga", 0.8592, 0.6245, 0.7941], ["O", 0.1361, 0.1208, 0.9833], ["O", 0.5797, 0.9297, 0.6238], ["O", 0.9762, 0.1824, 0.5244], ["Ga", 0.4554, 0.2401, 0.9034], ["O", 0.7947, 0.4274, 0.9634], ["O", 0.6225, 0.6063, 0.9861], ["O", 0.4474, 0.2901, 0.5304], ["O", 0.0339, 0.2135, 0.815], ["O", 0.333, 0.8678, 0.5858], ["O", 0.7111, 0.5314, 0.8162], ["Nd", 0.5711, 0.307, 0.6015], ["Ga", 0.2701, 0.0391, 0.7139], ["O", 0.3585, 0.4653, 0.7127], ["Ga", 0.5795, 0.3442, 0.4985], ["O", 0.0369, 0.4886, 0.4782], ["O", 0.2104, 0.6354, 0.5481], ["Ga", 0.9621, 0.3595, 0.8356], ["O", 0.3174, 0.5454, 0.8168], ["Nd", 0.4364, 0.1197, 0.8002], ["O", 0.8486, 0.6419, 0.9068], ["Nd", 0.4757, 0.7182, 0.6187], ["O", 0.0095, 0.7158, 0.7696], ["Ga", 0.6637, 0.7307, 0.7166], ["Nd", 0.7774, 0.207, 0.918], ["O", 0.2996, 0.3081, 0.6314], ["Nd", 0.9916, 0.5106, 0.9371], ["O", 0.7613, 0.4033, 0.6285], ["Ga", 0.2843, 0.5883, 0.6822], ["O", 0.357, 0.1114, 0.8892], ["O", 0.1184, 0.1141, 0.4367], ["Nd", 0.9696, 0.7735, 0.7015], ["Ga", 0.4068, 0.129, 0.5208], ["O", 0.4784, 0.4562, 0.4683], ["O", 0.2419, 0.2692, 0.473], ["Nd", 0.8663, 0.7748, 0.5944], ["O", 0.0088, 0.2321, 0.624], ["Ga", 0.3932, 0.8076, 0.7353], ["Nd", 0.8553, 0.1879, 0.7659], ["Nd", 0.6119, 0.4659, 0.745], ["O", 0.667, 0.2376, 0.4652], ["Ga", 0.1621, 0.226, 0.7714], ["O", 0.5394, 0.7388, 0.7581], ["O", 0.4924, 0.7845, 0.9596], ["Nd", 0.6189, 0.0669, 0.6953], ["Ga", 0.7246, 0.5634, 0.6395], ["O", 0.7833, 0.3738, 0.7318], ["Ga", 0.4224, 0.9939, 0.6095], ["O", 0.7299, 0.8785, 0.7076], ["O", 0.4839, 0.937, 0.8303], ["O", 0.7784, 0.7741, 0.474], ["O", 0.7862, 0.6377, 0.7411], ["O", 0.3841, 0.3841, 0.9875], ["Ga", 0.7159, 0.6211, 0.8702], ["O", 0.9729, 0.5005, 0.8055], ["O", 0.9934, 0.2834, 0.9553], ["Nd", 0.9409, 0.4094, 0.6823], ["O", 0.87, 0.6348, 0.6564], ["O", 0.1349, 0.9445, 0.6964], ["Ga", 0.1525, 0.3318, 0.6076], ["O", 0.3792, 0.3867, 0.8901], ["O", 0.0644, 0.3267, 0.7376], ["O", 0.3079, 0.577, 0.6251], ["O", 0.2674, 0.7706, 0.7719], ["O", 0.6256, 0.4781, 0.8909], ["O", 0.1004, 0.8912, 0.8763], ["Nd", 0.8963, 0.3422, 0.5547], ["Ga", 0.3634, 0.3112, 0.6849], ["Nd", 0.2446, 0.4865, 0.4975], ["O", 0.7127, 0.9597, 0.872], ["O", 0.06, 0.7497, 0.9527], ["O", 0.7105, 0.0194, 0.9561], ["O", 0.6874, 0.3738, 0.5418], ["Ga", 0.139, 0.196, 0.5162], ["O", 0.8274, 0.1491, 0.6913], ["Ga", 0.8669, 0.8848, 0.5031], ["O", 0.5287, 0.2724, 0.6748], ["Nd", 0.7007, 0.9057, 0.8018], ["O", 0.9239, 0.959, 0.6296], ["O", 0.3151, 0.7339, 0.8956], ["Nd", 0.1232, 0.1743, 0.8935], ["Nd", 0.154, 0.5459, 0.7691], ["O", 0.8971, 0.9822, 0.784], ["O", 0.0567, 0.4748, 0.6125], ["O", 0.7584, 0.9222, 0.5469], ["O", 0.16, 0.3377, 0.5498], ["Ga", 0.1924, 0.8228, 0.9194], ["O", 0.6694, 0.6579, 0.5957], ["O", 0.12, 0.5949, 0.698], ["Nd", 0.883, 0.8694, 0.9], ["O", 0.9897, 0.82, 0.5376], ["O", 0.5958, 0.2184, 0.872], ["Ga", 0.3711, 0.3971, 0.8323], ["O", 0.2991, 0.2068, 0.7244], ["Nd", 0.452, 0.576, 0.9242], ["Ga", 0.8805, 0.1203, 0.6383], ["O", 0.5354, 0.2269, 0.9556], ["O", 0.357, 0.8732, 0.4431], ["O", 0.5736, 0.7184, 0.8773], ["O", 0.5062, 0.0895, 0.5697], ["O", 0.6039, 0.611, 0.679], ["O", 0.6242, 0.6244, 0.4391], ["Ga", 0.1542, 0.6131, 0.6024], ["O", 0.7405, 0.1516, 0.6032]]}, "structure_after_r2scan": {"lattice_angstrom": [[10.88, 0.0, 0.0], [0.0, 10.88, 0.0], [0.0, 0.0, 31.864]], "sites_fractional": [["Si", 0.018, 0.0146, 0.4261], ["Si", 0.219, 0.2288, 0.4238], ["Si", 0.9756, 0.4733, 0.4314], ["Si", 0.2706, 0.7655, 0.4238], ["Si", 0.4608, 0.9866, 0.4327], ["Si", 0.7568, 0.2791, 0.4266], ["Si", 0.5279, 0.5254, 0.426], ["Si", 0.7293, 0.7366, 0.4295], ["Si", 0.1155, 0.3761, 0.3842], ["Si", 0.3721, 0.1269, 0.3853], ["Si", 0.1247, 0.8739, 0.3833], ["Si", 0.3794, 0.6249, 0.3837], ["Si", 0.6269, 0.3835, 0.3813], ["Si", 0.867, 0.1254, 0.3882], ["Si", 0.6166, 0.8813, 0.3899], ["Si", 0.8762, 0.6273, 0.3889], ["Si", 0.9939, 0.246, 0.342], ["Si", 0.2504, 0.0006, 0.341], ["Si", 0.9985, 0.7472, 0.3425], ["Si", 0.2485, 0.4992, 0.3424], ["Si", 0.4998, 0.2509, 0.3421], ["Si", 0.7454, 0.9992, 0.3439], ["Si", 0.5031, 0.7541, 0.3421], ["Si", 0.7557, 0.5064, 0.341], ["Si", 0.125, 0.125, 0.2988], ["Si", 0.375, 0.375, 0.2988], ["Si", 0.125, 0.625, 0.2988], ["Si", 0.375, 0.875, 0.2988], ["Si", 0.625, 0.125, 0.2988], ["Si", 0.875, 0.375, 0.2988], ["Si", 0.625, 0.625, 0.2988], ["Si", 0.875, 0.875, 0.2988], ["Si", 0.0, 0.0, 0.2561], ["Si", 0.25, 0.25, 0.2561], ["Si", 0.0, 0.5, 0.2561], ["Si", 0.25, 0.75, 0.2561], ["Si", 0.5, 0.0, 0.2561], ["Si", 0.75, 0.25, 0.2561], ["Si", 0.5, 0.5, 0.2561], ["Si", 0.75, 0.75, 0.2561], ["Si", 0.125, 0.375, 0.2134], ["Si", 0.375, 0.125, 0.2134], ["Si", 0.125, 0.875, 0.2134], ["Si", 0.375, 0.625, 0.2134], ["Si", 0.625, 0.375, 0.2134], ["Si", 0.875, 0.125, 0.2134], ["Si", 0.625, 0.875, 0.2134], ["Si", 0.875, 0.625, 0.2134], ["Si", 0.0, 0.25, 0.1707], ["Si", 0.25, 0.0, 0.1707], ["Si", 0.0, 0.75, 0.1707], ["Si", 0.25, 0.5, 0.1707], ["Si", 0.5, 0.25, 0.1707], ["Si", 0.75, 0.0, 0.1707], ["Si", 0.5, 0.75, 0.1707], ["Si", 0.75, 0.5, 0.1707], ["Si", 0.125, 0.125, 0.128], ["Si", 0.375, 0.375, 0.128], ["Si", 0.125, 0.625, 0.128], ["Si", 0.375, 0.875, 0.128], ["Si", 0.625, 0.125, 0.128], ["Si", 0.875, 0.375, 0.128], ["Si", 0.625, 0.625, 0.128], ["Si", 0.875, 0.875, 0.128], ["Si", 0.9969, 0.003, 0.085], ["Si", 0.2562, 0.2431, 0.0849], ["Si", 0.001, 0.4995, 0.0835], ["Si", 0.25, 0.7498, 0.0845], ["Si", 0.5005, 0.9996, 0.0835], ["Si", 0.7521, 0.2474, 0.0836], ["Si", 0.4998, 0.4986, 0.086], ["Si", 0.7577, 0.7453, 0.086], ["Si", 0.1304, 0.3689, 0.0438], ["Si", 0.3766, 0.1205, 0.0369], ["Si", 0.1234, 0.879, 0.0431], ["Si", 0.3774, 0.6242, 0.0427], ["Si", 0.6231, 0.3728, 0.043], ["Si", 0.8768, 0.1251, 0.0381], ["Si", 0.6338, 0.8701, 0.0451], ["Si", 0.8782, 0.6261, 0.0384], ["Si", 0.0335, 0.2286, 0.9983], ["Si", 0.2268, 0.0087, 0.9962], ["Si", 0.9859, 0.7822, 0.9973], ["Si", 0.2668, 0.4809, 0.0012], ["Si", 0.4802, 0.2763, 0.9974], ["Si", 0.7639, 0.9751, 0.9991], ["Si", 0.5319, 0.7271, 0.0034], ["Si", 0.7294, 0.5098, 0.9998], ["O", 0.2239, 0.696, 0.4665], ["O", 0.9319, 0.0848, 0.9008], ["Nd", 0.1861, 0.8348, 0.5213], ["Ga", 0.6489, 0.0072, 0.5839], ["O", 0.6292, 0.1139, 0.768], ["O", 0.0686, 0.757, 0.6237], ["O", 0.2494, 0.0763, 0.5293], ["O", 0.4131, 0.9926, 0.7308], ["Nd", 0.0681, 0.9106, 0.8], ["O", 0.0367, 0.3961, 0.8818], ["O", 0.1906, 0.0667, 0.7734], ["O", 0.3035, 0.057, 0.6518], ["Ga", 0.6323, 0.3843, 0.8442], ["O", 0.8726, 0.8762, 0.9814], ["Nd", 0.1279, 0.9589, 0.6275], ["O", 0.989, 0.9523, 0.4714], ["O", 0.8624, 0.3774, 0.4453], ["O", 0.2109, 0.5387, 0.9587], ["Nd", 0.3959, 0.7408, 0.8266], ["O", 0.3598, 0.7495, 0.6869], ["O", 0.809, 0.7683, 0.8333], ["O", 0.2588, 0.9342, 0.9532], ["O", 0.4867, 0.0497, 0.4779], ["O", 0.2661, 0.2801, 0.8123], ["O", 0.7863, 0.303, 0.8407], ["Nd", 0.4991, 0.9336, 0.9065], ["O", 0.508, 0.3787, 0.8023], ["Ga", 0.8462, 0.643, 0.7955], ["O", 0.1316, 0.1204, 0.9819], ["O", 0.5536, 0.9317, 0.628], ["O", 0.9777, 0.2005, 0.5154], ["Ga", 0.4329, 0.2502, 0.9018], ["O", 0.7985, 0.4386, 0.963], ["O", 0.6172, 0.6084, 0.9847], ["O", 0.4582, 0.2931, 0.5322], ["O", 0.0171, 0.2283, 0.8153], ["O", 0.3132, 0.8731, 0.587], ["O", 0.6974, 0.5479, 0.8172], ["Nd", 0.583, 0.3034, 0.6012], ["Ga", 0.2538, 0.0501, 0.714], ["O", 0.3662, 0.4693, 0.7104], ["Ga", 0.5868, 0.3535, 0.5002], ["O", 0.038, 0.4935, 0.4777], ["O", 0.1966, 0.6383, 0.5479], ["Ga", 0.9433, 0.3733, 0.8358], ["O", 0.3002, 0.5569, 0.8122], ["Nd", 0.4258, 0.1292, 0.7991], ["O", 0.8376, 0.648, 0.9056], ["Nd", 0.4633, 0.7289, 0.6226], ["O", 0.9993, 0.7263, 0.7701], ["Ga", 0.6533, 0.7528, 0.7185], ["Nd", 0.7453, 0.1712, 0.9069], ["O", 0.2718, 0.3239, 0.6324], ["Nd", 0.9835, 0.5146, 0.9365], ["O", 0.7268, 0.4148, 0.6385], ["Ga", 0.2823, 0.5939, 0.6836], ["O", 0.3254, 0.1253, 0.894], ["O", 0.123, 0.1185, 0.4379], ["Nd", 0.9716, 0.7705, 0.7004], ["Ga", 0.4102, 0.1338, 0.5201], ["O", 0.4795, 0.4647, 0.4707], ["O", 0.2472, 0.2815, 0.4716], ["Nd", 0.8586, 0.7794, 0.5978], ["O", 0.9971, 0.2292, 0.6248], ["Ga", 0.3818, 0.8262, 0.7369], ["Nd", 0.8379, 0.1964, 0.7696], ["Nd", 0.6027, 0.493, 0.7472], ["O", 0.67, 0.2456, 0.466], ["Ga", 0.1483, 0.2366, 0.7719], ["O", 0.53, 0.7603, 0.7615], ["O", 0.4816, 0.7842, 0.9602], ["Nd", 0.6119, 0.0807, 0.696], ["Ga", 0.7083, 0.5793, 0.6431], ["O", 0.764, 0.3811, 0.7351], ["Ga", 0.4019, 0.0033, 0.6105], ["O", 0.7181, 0.8986, 0.7077], ["O", 0.4662, 0.9475, 0.8323], ["O", 0.7803, 0.7884, 0.4735], ["O", 0.7711, 0.6545, 0.7429], ["O", 0.3808, 0.3875, 0.9845], ["Ga", 0.7002, 0.6271, 0.8721], ["O", 0.9542, 0.5147, 0.8061], ["O", 0.0086, 0.2966, 0.9543], ["Nd", 0.9068, 0.3899, 0.6831], ["O", 0.8583, 0.6424, 0.6577], ["O", 0.1219, 0.9447, 0.6981], ["Ga", 0.1285, 0.3357, 0.6061], ["O", 0.3655, 0.4019, 0.8877], ["O", 0.0508, 0.3446, 0.74], ["O", 0.2971, 0.5912, 0.6259], ["O", 0.2579, 0.7955, 0.7746], ["O", 0.6077, 0.4859, 0.8907], ["O", 0.0836, 0.8753, 0.873], ["Nd", 0.9189, 0.3812, 0.5328], ["Ga", 0.3508, 0.3145, 0.6827], ["Nd", 0.249, 0.4926, 0.4992], ["O", 0.6974, 0.9806, 0.8751], ["O", 0.0485, 0.7499, 0.951], ["O", 0.6909, 0.0163, 0.9573], ["O", 0.7024, 0.3854, 0.5412], ["Ga", 0.1429, 0.201, 0.5134], ["O", 0.827, 0.1731, 0.6933], ["Ga", 0.8676, 0.892, 0.5062], ["O", 0.5065, 0.2554, 0.6681], ["Nd", 0.6844, 0.9218, 0.805], ["O", 0.9113, 0.9562, 0.6346], ["O", 0.3139, 0.7458, 0.8942], ["Nd", 0.107, 0.1946, 0.8944], ["Nd", 0.1306, 0.5503, 0.7689], ["O", 0.879, 0.9961, 0.7874], ["O", 0.0342, 0.4811, 0.6052], ["O", 0.7556, 0.9269, 0.5509], ["O", 0.1556, 0.344, 0.5477], ["Ga", 0.1808, 0.8229, 0.9173], ["O", 0.6584, 0.6749, 0.5987], ["O", 0.1195, 0.6061, 0.7001], ["Nd", 0.8765, 0.8663, 0.8979], ["O", 0.9855, 0.8258, 0.542], ["O", 0.5627, 0.2234, 0.8646], ["Ga", 0.3562, 0.4107, 0.8297], ["O", 0.2822, 0.2178, 0.7241], ["Nd", 0.4385, 0.5834, 0.924], ["Ga", 0.8721, 0.1193, 0.641], ["O", 0.5293, 0.2316, 0.9511], ["O", 0.3577, 0.8773, 0.444], ["O", 0.5604, 0.7294, 0.8774], ["O", 0.4976, 0.086, 0.5702], ["O", 0.5894, 0.6327, 0.6822], ["O", 0.6287, 0.6283, 0.441], ["Ga", 0.1423, 0.6155, 0.6025], ["O", 0.7166, 0.1364, 0.6141]]}, "definitions": "The barrier for holes is the channel's valence edge less the insulator's, and that for electrons is the insulator's conduction edge less the channel's. By our own rule, the glass's valence edge passes over one filled level for every 20 anions, which in oxides usually puts it 0.2 to 0.7 eV under the highest, and with nitrogen can put it further. Its conduction edge passes over up to as many empty levels that are spread over fewer than ten atoms.", "run_times": ["r²SCAN and HSE06 on the channel's crystal in our DFT code (8 atoms): 26 s on 16 vCPUs (Intel Xeon).", "melt, quench and vibrations of the glass with PET-MAD, 6 runs (105 atoms): 993 to 2,172 s each on 4 vCPUs (AMD EPYC, Intel Xeon).", "r²SCAN relaxation of the glass in our DFT code, 6 runs (105 atoms): 308 to 794 s each on 16 vCPUs (AMD EPYC, Intel Xeon).", "levels of the glass in our DFT code, once with HSE06 and twice with dielectric-dependent PBE0, 6 runs (105 atoms): 303 to 572 s each on 16 vCPUs (AMD EPYC, Intel Xeon).", "melt and quench of the insulator on the channel with PET-MAD, 10 runs (219 atoms): 493 to 1,803 s each on 16 vCPUs (AMD EPYC, Intel Xeon).", "r²SCAN relaxation of the stack in our DFT code, 10 runs (219 atoms): 179 to 443 s each on 16 vCPUs (Intel Xeon)."]}